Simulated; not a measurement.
{"material": "amorphous SiO₂/largely crystalline HfO₂ with an oxide layer of 75% Sc and 25% Be", "family": "dipole layers between amorphous silica and largely crystalline hafnia", "design": {"dopant": "Be", "codopant": "Sc", "share": 75}, "added_cations_1e14_per_cm2": {"Be": 1.81, "Sc": 5.44}, "method": "Learned potentials made this structure. NEP89 quenched the two films, and PET-MAD relaxed them, and then, with every mass set to 25 u, melted the middle of the stack at 5000 K, held it at 3200 K for 4.5 ps, cooled it to 1400 K in 9 ps and then to 100 K, and relaxed it. r²SCAN at 500 eV (PAW, Γ point, dipole correction) then relaxed it for up to 12 steps, towards 0.12 eV/Å. Atoms tagged 0 stayed where the potentials put them, and those tagged 2 moved as one body. The undoped stacks' and crystalline oxides' values were calculated beforehand in the DFT code, with the same PAW files. A threshold shift is the vacuum step of a blank, which is the same stack with a layer of HfO₂, less this stack's.", "check_against_measurements": "This method missed its check: for six elements, differences between mean shifts were 0.32 V off, where 0.25 was allowed and predicting no change gives 0.44. That supports a large change's direction, and not its size. The other quantities are unchecked. No measured shift was compared for Be. Measured with Sc alone, in other stacks: −0.05 V for a whole film of its oxide, with fixed charge taken out (Adachi et al., ECS Transactions 11(4), 157, 2007).", "limits": "There is no silicon channel, gate metal or fixed charge, and the layer was put at the interface by hand. The potentials have no explicit long-range electrostatics. PET-MAD's energies favour large dipoles more than r²SCAN's do, so it probably exaggerates differences between layers. The slab's free faces can set its gap. The melt's height is fixed by an assumed volume for each oxide, which the added thickness mostly repeats.", "note": "This is one small glass. Its step scatters from glass to glass by 0.6 to 1.2 V, depending on the layer, so only the mean of many is a prediction. A state's shares are as the DFT code divides it among the atoms, and another division would give other shares.", "zero_of_the_shifts": "The blank only adds HfO₂ to HfO₂, which should shift nothing, yet its vacuum step lies 0.26 ± 0.05 V from that of the stack with no layer, for an unknown cause. So the zero of these shifts is unsure by about that much, and those from the blank were mostly more negative than the measured ones. This layer's mean shift is negative from the blank and positive from the stack with no layer, so the calculation doesn't show which way it moves a threshold.", "threshold_shift_of_all_cells_V": {"mean": -0.103, "standard_error": 0.061, "cells": 128, "mean_from_the_stack_with_no_layer": 0.162}, "r2SCAN": {"vacuum_step_hafnia_less_silica_eV": -0.804, "slab_gap_eV": 4.497, "highest_filled_state_shares": {"Si": 0.0, "O": 0.94, "Hf": 0.02, "Sc": 0.03, "Be": 0.01}, "lowest_empty_state_shares": {"Si": 0.0, "O": 0.36, "Hf": 0.51, "Sc": 0.13, "Be": 0.0}, "threshold_shift_V": -0.705, "largest_force_left_eV_per_angstrom": 0.08, "dopants": {"Be": {"effective_coordination_number": 3.42, "oxygen_bond_angstrom": 1.626, "share_of_its_oxygens_on_Si": 0.62, "share_of_its_oxygens_on_Hf": 0.38}, "Sc": {"effective_coordination_number": 4.52, "oxygen_bond_angstrom": 2.049, "share_of_its_oxygens_on_Si": 0.26, "share_of_its_oxygens_on_Hf": 0.78}}, "Si_O_Si_bridges": 42, "oxygens_on_one_Si": 12, "O_O_bonds": 0}, "structure_from_the_learned_potentials": {"cell_angstrom": [10.5, 10.5, 29.0], "elements": "Si O O O O O O Si O Si O O Si O Si Si O O O O O O O Si O Si Si Si O Si O O Si O Si O O O Si Si O O O O O O Si Si O O O O O O Si Si O O O O O Si Si O O O O Si O Si O Si O Hf Hf O Hf Hf Hf O O Hf Hf O O Hf Hf O Hf O O O O O O O Hf O Hf Hf O O O Hf O O O O O O Hf O O Hf O O O Hf O O O Hf O O O Hf O Hf O O O O O O O Hf Hf O Hf Hf O O O O O Sc O Sc O Sc O O O Sc Sc Sc Be O O O O Be O", "tags": "0001010101010001011001101010100111000001011010011110001100101100101111101222212122212212112121222111122122112211111112222221122111212121122121111111111111111111111", "positions_angstrom": [[4.192, 7.309, 6.6], [10.113, 2.678, 7.276], [5.676, 0.878, 5.478], [3.384, 3.387, 10.773], [7.445, 2.252, 6.984], [3.579, 9.335, 12.597], [2.158, 2.069, 6.755], [5.124, 9.093, 12.161], [2.629, 6.923, 6.373], [8.509, 1.829, 14.909], [1.363, 6.406, 8.701], [4.597, 4.879, 12.268], [7.486, 5.762, 8.935], [6.693, 7.176, 8.822], [5.198, 10.013, 6.297], [8.774, 0.264, 10.058], [8.448, 8.192, 6.734], [7.862, 5.465, 10.507], [8.244, 6.413, 12.957], [10.499, 6.681, 6.333], [5.989, 3.708, 5.611], [1.621, 8.586, 10.418], [10.244, 6.73, 10.916], [3.377, 1.341, 7.551], [1.042, 9.682, 12.696], [1.363, 6.176, 7.073], [1.156, 10.062, 11.118], [5.959, 2.256, 6.361], [0.09, 8.068, 15.592], [1.162, 3.162, 7.437], [6.44, 9.789, 7.319], [6.207, 4.282, 14.649], [1.238, 6.969, 10.251], [10.261, 10.342, 10.414], [8.837, 1.728, 7.581], [5.156, 6.067, 6.241], [8.263, 9.516, 9.137], [6.666, 4.734, 7.981], [5.213, 7.354, 9.438], [10.365, 4.113, 13.668], [4.788, 8.552, 5.694], [4.656, 0.731, 15.653], [4.685, 5.854, 9.922], [4.737, 2.256, 7.461], [8.057, 0.643, 11.441], [1.644, 3.34, 8.992], [6.424, 5.077, 6.387], [6.777, 1.253, 12.202], [2.264, 7.592, 13.99], [2.332, 10.042, 14.941], [9.242, 3.144, 14.366], [8.926, 6.031, 8.251], [8.643, 1.626, 9.189], [3.774, 10.405, 6.967], [3.669, 10.039, 15.933], [9.044, 5.835, 11.632], [4.245, 7.67, 8.198], [7.83, 5.786, 5.886], [5.158, 8.39, 10.67], [1.404, 4.589, 6.75], [9.758, 4.501, 12.198], [2.302, 9.125, 13.549], [8.938, 6.659, 6.741], [8.978, 0.225, 6.969], [9.448, 0.588, 15.212], [2.813, 1.052, 9.048], [2.32, 5.982, 11.035], [2.351, 2.257, 10.064], [1.783, 1.143, 11.146], [3.67, 5.083, 10.945], [5.939, 8.219, 13.214], [8.029, 9.513, 7.527], [6.045, 9.296, 17.912], [9.479, 1.416, 23.095], [4.231, 9.249, 21.994], [0.732, 7.81, 23.518], [5.98, 1.414, 23.095], [0.877, 2.853, 18.04], [9.479, 6.665, 23.094], [4.239, 9.59, 19.761], [2.481, 8.133, 21.701], [7.729, 9.252, 21.997], [2.48, 6.662, 23.091], [4.096, 6.794, 19.54], [0.727, 5.37, 23.46], [0.73, 3.999, 21.992], [9.409, 5.486, 19.156], [7.725, 5.372, 23.467], [9.498, 10.328, 19.355], [8.017, 1.266, 19.168], [7.731, 2.564, 23.521], [0.759, 9.483, 19.908], [5.98, 2.885, 21.706], [4.519, 8.666, 15.821], [7.731, 7.813, 23.522], [4.229, 7.81, 23.52], [7.728, 4.002, 21.995], [4.332, 4.214, 19.894], [7.616, 7.906, 17.638], [6.162, 0.065, 19.416], [0.494, 6.658, 19.179], [2.48, 2.882, 21.7], [4.228, 2.561, 23.52], [4.246, 8.161, 17.998], [7.725, 0.123, 23.47], [9.468, 0.163, 21.51], [5.661, 0.108, 12.079], [7.678, 6.692, 19.366], [0.732, 2.561, 23.519], [2.475, 0.158, 21.509], [2.23, 5.78, 19.355], [7.748, 9.34, 19.904], [5.698, 6.756, 17.565], [4.09, 3.056, 18.286], [5.628, 1.775, 18.553], [1.258, 3.416, 13.417], [7.257, 1.409, 13.825], [0.73, 9.249, 21.993], [9.479, 8.137, 21.706], [5.975, 0.162, 21.51], [0.727, 0.12, 23.462], [4.23, 4.0, 21.993], [2.476, 5.408, 21.508], [2.455, 4.368, 17.962], [1.376, 2.567, 16.216], [5.98, 6.662, 23.094], [5.974, 5.411, 21.508], [5.91, 5.638, 19.396], [8.893, 6.338, 17.148], [9.44, 3.694, 17.95], [4.23, 0.119, 23.465], [2.585, 1.917, 18.929], [5.981, 8.135, 21.706], [0.264, 0.868, 18.115], [9.468, 5.412, 21.509], [5.586, 2.353, 14.943], [7.543, 2.916, 18.169], [9.48, 2.886, 21.706], [2.48, 1.413, 23.093], [1.692, 6.6, 15.552], [4.23, 5.368, 23.464], [0.05, 5.451, 14.677], [7.627, 4.174, 19.822], [0.696, 4.184, 19.834], [5.305, 6.579, 14.779], [0.053, 9.986, 16.31], [6.134, 2.66, 11.834], [2.588, 3.238, 14.811], [4.312, 3.202, 16.266], [6.178, 5.837, 13.277], [7.359, 7.968, 15.61], [5.96, 4.276, 17.838], [9.166, 9.279, 17.652], [9.033, 6.888, 15.152], [4.981, 5.223, 16.066], [2.379, 0.014, 19.372], [4.749, 3.22, 12.287], [4.168, 2.559, 13.577], [3.006, 9.906, 17.44], [2.985, 5.151, 15.248], [2.605, 7.061, 17.348], [5.811, 8.051, 14.888], [7.503, 2.216, 16.168]]}, "structure_after_r2SCAN": {"cell_angstrom": [10.5, 10.5, 29.0], "elements": "Si O O O O O O Si O Si O O Si O Si Si O O O O O O O Si O Si Si Si O Si O O Si O Si O O O Si Si O O O O O O Si Si O O O O O O Si Si O O O O O Si Si O O O O Si O Si O Si O Hf Hf O Hf Hf Hf O O Hf Hf O O Hf Hf O Hf O O O O O O O Hf O Hf Hf O O O Hf O O O O O O Hf O O Hf O O O Hf O O O Hf O O O Hf O Hf O O O O O O O Hf Hf O Hf Hf O O O O O Sc O Sc O Sc O O O Sc Sc Sc Be O O O O Be O", "tags": "0001010101010001011001101010100111000001011010011110001100101100101111101222212122212212112121222111122122112211111112222221122111212121122121111111111111111111111", "positions_angstrom": [[4.192, 7.309, 6.6], [10.113, 2.678, 7.276], [5.676, 0.878, 5.478], [3.421, 3.329, 10.707], [7.445, 2.252, 6.984], [3.5, 9.387, 12.451], [2.158, 2.069, 6.755], [5.082, 9.216, 12.082], [2.629, 6.923, 6.373], [8.469, 1.599, 14.657], [1.363, 6.406, 8.701], [4.581, 4.733, 12.208], [7.486, 5.762, 8.935], [6.693, 7.176, 8.822], [5.198, 10.013, 6.297], [8.817, 0.252, 10.018], [8.448, 8.192, 6.734], [7.849, 5.437, 10.499], [8.308, 6.267, 12.904], [10.499, 6.681, 6.333], [5.989, 3.708, 5.611], [1.653, 8.557, 10.357], [10.273, 6.705, 10.895], [3.377, 1.341, 7.551], [0.944, 9.6, 12.58], [1.363, 6.176, 7.073], [1.169, 10.039, 11.036], [5.959, 2.256, 6.361], [0.102, 7.836, 15.362], [1.162, 3.162, 7.437], [6.44, 9.789, 7.319], [6.246, 3.92, 14.498], [1.269, 6.949, 10.239], [10.333, 10.354, 10.239], [8.837, 1.728, 7.581], [5.156, 6.067, 6.241], [8.263, 9.516, 9.137], [6.666, 4.734, 7.981], [5.213, 7.354, 9.438], [10.358, 3.905, 13.471], [4.788, 8.552, 5.694], [4.585, 0.393, 15.473], [4.702, 5.832, 9.898], [4.737, 2.256, 7.461], [8.097, 0.586, 11.397], [1.644, 3.34, 8.992], [6.424, 5.077, 6.387], [6.751, 1.241, 11.989], [2.204, 7.413, 13.648], [2.238, 9.784, 14.798], [9.207, 2.927, 14.118], [8.926, 6.031, 8.251], [8.643, 1.626, 9.189], [3.774, 10.405, 6.967], [3.605, 9.684, 15.732], [9.104, 5.766, 11.56], [4.245, 7.67, 8.198], [7.83, 5.786, 5.886], [5.149, 8.341, 10.685], [1.404, 4.589, 6.75], [9.751, 4.363, 12.015], [2.229, 8.979, 13.352], [8.938, 6.659, 6.741], [8.978, 0.225, 6.969], [9.416, 0.355, 14.909], [2.813, 1.052, 9.048], [2.333, 5.931, 11.002], [2.332, 2.235, 10.058], [1.783, 1.116, 11.135], [3.686, 5.046, 10.903], [5.932, 8.667, 13.275], [8.029, 9.513, 7.527], [5.929, 9.017, 17.64], [9.375, 1.08, 22.798], [4.127, 8.913, 21.696], [0.628, 7.474, 23.221], [5.876, 1.078, 22.798], [0.789, 2.586, 17.718], [9.375, 6.329, 22.796], [4.144, 9.272, 19.502], [2.377, 7.797, 21.404], [7.625, 8.916, 21.7], [2.377, 6.326, 22.794], [4.022, 6.466, 19.285], [0.623, 5.034, 23.163], [0.626, 3.663, 21.695], [9.318, 5.185, 18.886], [7.621, 5.036, 23.17], [9.41, 10.061, 19.061], [7.895, 0.966, 18.91], [7.627, 2.228, 23.224], [0.656, 9.203, 19.615], [5.876, 2.549, 21.408], [4.39, 8.272, 15.59], [7.627, 7.478, 23.224], [4.126, 7.475, 23.222], [7.625, 3.666, 21.698], [4.236, 3.892, 19.596], [7.548, 7.681, 17.488], [6.056, -0.216, 19.128], [0.402, 6.351, 18.955], [2.376, 2.546, 21.403], [4.124, 2.225, 23.222], [4.154, 7.84, 17.772], [7.621, -0.213, 23.172], [9.364, -0.173, 21.213], [5.553, 0.217, 11.675], [7.58, 6.373, 19.145], [0.629, 2.225, 23.222], [2.372, -0.178, 21.212], [2.138, 5.468, 19.07], [7.656, 9.015, 19.568], [5.638, 6.47, 17.294], [3.99, 2.782, 17.975], [5.515, 1.478, 18.239], [1.252, 3.24, 13.141], [7.178, 1.243, 13.611], [0.627, 8.913, 21.696], [9.375, 7.801, 21.408], [5.871, -0.174, 21.212], [0.623, -0.216, 23.165], [4.126, 3.664, 21.695], [2.373, 5.072, 21.211], [2.354, 4.085, 17.651], [1.31, 2.346, 15.888], [5.876, 6.326, 22.797], [5.87, 5.075, 21.21], [5.826, 5.318, 19.113], [8.829, 6.095, 16.95], [9.338, 3.403, 17.666], [4.127, -0.216, 23.168], [2.495, 1.626, 18.605], [5.877, 7.8, 21.409], [0.171, 0.608, 17.818], [9.364, 5.076, 21.211], [5.511, 2.005, 14.796], [7.449, 2.62, 17.909], [9.376, 2.551, 21.408], [2.376, 1.077, 22.795], [1.69, 6.402, 15.252], [4.126, 5.033, 23.167], [0.064, 5.213, 14.503], [7.529, 3.854, 19.548], [0.611, 3.862, 19.532], [5.639, 6.333, 14.334], [0.011, 9.754, 16.047], [6.205, 2.717, 11.68], [2.58, 3.06, 14.548], [4.227, 2.99, 15.972], [6.415, 5.209, 13.024], [7.375, 7.818, 15.468], [5.892, 3.989, 17.535], [9.126, 9.012, 17.376], [8.987, 6.707, 15.0], [5.018, 5.061, 15.715], [2.287, -0.267, 19.101], [4.701, 3.079, 12.088], [4.184, 2.312, 13.355], [2.934, 9.574, 17.224], [3.055, 5.01, 14.921], [2.503, 6.758, 17.12], [5.914, 7.876, 14.625], [7.47, 1.912, 15.936]]}, "run_times": ["melt and quench of 2 cells with the learned potential PET-MAD, 64 runs (163 atoms): 2,626 to 5,977 s each on 4 vCPUs (AMD EPYC, Intel Xeon).", "r²SCAN relaxation, 128 runs (163 atoms): 97 to 1,027 s each on 16 vCPUs (AMD EPYC, Intel Xeon).", "HSE06 single point, 4 runs (163 atoms): 608 to 987 s each on 16 vCPUs (AMD EPYC, Intel Xeon)."]}